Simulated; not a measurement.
{"formula": "GeSi", "crystal": "ordered SiGe", "space_group": "F-43m", "property": "how much a point defect lowers the lattice thermal conductivity", "of": {"defect": "Zn on Si's site", "site": "4c (0.25, 0.25, 0.25)", "charge": -2, "unpaired_electrons": 0, "guest's_distance_from_that_site_in_r²SCAN_Å": 0.0, "masses_amu": {"Zn": 65.4, "Si": 28.1}, "1e20_per_cm3_as_percent_of_the_atoms": 0.21}, "series": ["Defects on Si's site in ordered SiGe, at a charge of −2, as scatterers of heat", "Zn on Si's site in ordered SiGe, at each charge, as a scatterer of heat", "Zn on Si's site in different crystals, at a charge of −2, as a scatterer of heat"], "method": {"programs": "VASP 6.6.1 for the forces, phono3py 4.13 for three-phonon scattering and the Boltzmann equation, FourPhonon 1.3 for four-phonon scattering, and our own scripts for the sum over the three lowest branches, isotope scattering (by Tamura's formula), relaxations, force constants and T-matrix", "steps": ["The defect's spin and starting structure were taken from a separate search of ours in VASP, among several structures. By that search's energies in r²SCAN, set against HSE06's band edges, this is its stable charge for Fermi levels from 0.48 to 1.09 eV above the valence-band top, in a gap of 1.09 eV.", "It was relaxed in r²SCAN in supercells of 64 and 216 sites, and from r²SCAN's structure in HSE06 and in PBEsol in 64, each at that method's own lattice constants, in a uniform background charge. Since one k-point can distort a defect in the small supercell, r²SCAN relaxed it there with 4 symmetric ones, and the force that one alone then leaves was taken out of the other two methods' relaxations. Its distances and stretching constants are given for the large supercell in r²SCAN, and for the small one in the other two.", "In each of those, force constants were calculated for the guest and its first neighbours, and for any far-moved or spin-bearing atoms and their neighbours, by moves of ±0.02 Å, with symmetry used for equivalent atoms. In r²SCAN's small supercell that was done for the nearest 17 atoms, out to about the second neighbours, and every method takes the outer ones' part from there. HSE06 and PBEsol take the change from the small supercell to the large one from r²SCAN. Further out, to about 11 Å, the change in the force constants comes from the defect's strain and the pure crystal's third-order constants.", "Each phonon's rate of scattering is the T-matrix's, which holds to all orders for one defect in an endless crystal (after Mingo and others, 2010). It's averaged over the defect's orientations, multiplied by the concentration, and added to the phonon's other rates. A rate that is given for a frequency is a weighted mean over the phonons within about 12% of it, each scaled to it as the fourth power (or within about 20% and as the square, for the pure crystal's). So near a sharp resonance it can be far from the rate at that very frequency. Mass and bonds interfere, so their separate parts don't add up to the whole. A resonance here is a frequency at which one scattering channel's phase shift rises through an odd multiple of π/2, where that channel scatters as strongly as it can. It may be sharp or very broad, and is counted only if the shift goes on by at least 0.1π before it falls back. The shifts are found with the crystal's spectrum smoothed over about 0.2% of its highest frequency, so a resonance that needs a sharper feature of that spectrum, such as a flat band's edge, isn't counted. In 200 tests on coarser grids of frequencies and wavevectors, 96% gave the same result within 3%. In the others the lowest resonance moved by up to 60%, or was found on only one grid.", "The pure crystal was relaxed in each method, at 0 K and with no thermal expansion. HSE06's was relaxed in r²SCAN with the hybrid's change in the forces and stress added, as found in a supercell of 64 atoms.", "Its harmonic force constants come from moving each atom by ±0.02 Å, in r²SCAN in a supercell of 216 atoms. HSE06's and PBEsol's are those, plus the method's own difference from r²SCAN in 64 atoms. Each supercell has one k-point, away from Γ, and a cutoff of 420 eV. The host's Ge has its d shell in the PAW core. The dipoles' long-range part has VASP's Born charges in PBEsol, and the electronic permittivity in r²SCAN from our DFT code.", "Its third- and fourth-order constants were fitted to the forces in small, randomly shaken supercells, in r²SCAN and in PBEsol. HSE06 has no fit of its own. It takes r²SCAN's, with the third order multiplied by 1.01, the ratio of the two methods' cubic forces in one shaken supercell.", "The conductivity is the lattice's alone, with three-phonon, four-phonon and natural isotope scattering, and is a mean over directions unless one is named. Relaxation times were summed over a mesh of 29,791 wavevectors, except in the three lowest branches, which our own script summed over 6,000 distinct ones that crowd towards Γ. There the three- and four-phonon rates are interpolated, with the three-phonon ones near Γ calculated on meshes two and four times as fine. For longer waves than were calculated, both are taken to fall as the square of the frequency. What the full solution of the Boltzmann equation adds to the relaxation times' result was taken from a mesh of 9,261 wavevectors, and the tunnelling between branches was added."], "known_error": "This method missed our pass mark against measurements at 300 K. For 11 impurities that give few free carriers, r²SCAN's added thermal resistivity is typically off by a factor of 1.6, either way, where the mark was 1.5. The worst three are off by 2.5 to 3, and the conductivity itself typically by 22%. Of 21 pairs of their samples that differ clearly, 15 are in the right order. A twelfth impurity gave no result. It's much worse for dopants that give free carriers. For five in Si, 3C-SiC and GaN, the measured added resistivity is typically four times r²SCAN's, and can be far more, probably because the carriers' own scattering is left out. So these values aren't those of a crystal with that many free carriers. The change in the force constants is cut off beyond the nearest atoms, in every method alike. Against r²SCAN's own forces for a frozen sound wave, on ten dopants, that put the bonds' part of the scattering off by about 10% in the middle of the acoustic band, and by a typical factor of 1.5 (2.7 at worst) at the lowest frequencies tested, either way. Against published calculations of 12 defects, r²SCAN's added resistivity is within 40% for nine. For three shallow dopants it's about two to four times smaller than theirs, which we haven't explained."}, "results": {"r²SCAN": {"mean_conductivity_at_300_K_without_free_carriers_W_per_m_K": {"pure": 128, "1e17 per cm³": 128, "1e18 per cm³": 124, "1e19 per cm³": 105, "1e20 per cm³": 60.4, "1e21 per cm³": 26.3}, "defects_per_cm3_that_lower_it_by": {"a tenth": 4.4e+18, "half": 8.4e+19}, "with_1e20_defects_per_cm3": {"fall_at_300_K_percent": 53, "added_thermal_resistivity_at_300_K_m_K_per_kW": 8.7, "conductivity_at_300_K_with_part_of_the_scattering_W_per_m_K": {"the change of mass alone": 97.7, "the change of the bonds alone": 76.8}, "other_conductivities_W_per_m_K": {"at 200 K": {"pure": 194, "with_defects": 87.3}, "at 400 K": {"pure": 95.0, "with_defects": 48.0}, "at 600 K": {"pure": 61.1, "with_defects": 34.9}, "with boundaries that limit free paths to 20 nm, at 300 K": {"pure": 10.5, "with_defects": 7.97}, "with boundaries that limit free paths to 100 nm, at 300 K": {"pure": 29.5, "with_defects": 16.8}, "with boundaries that limit free paths to 1000 nm, at 300 K": {"pure": 73.1, "with_defects": 32.4}}, "below_which_half_of_the_heat_is_carried_by_relaxation_times_at_300_K": {"frequency_THz": {"pure": 2.1}, "free_path_nm": {"pure": 780}}, "mean_scattering_rates_of_phonons_at_300_K_per_ns": {"0.5 THz": {"by_the_defects": 0.011, "by_their_mass_alone": 0.0026, "by_their_bonds_alone": 0.0081, "in_the_pure_crystal": 0.74}, "1 THz": {"by_the_defects": 0.2, "by_their_mass_alone": 0.046, "by_their_bonds_alone": 0.13, "in_the_pure_crystal": 1.9}, "1.5 THz": {"by_the_defects": 1.6, "by_their_mass_alone": 0.29, "by_their_bonds_alone": 0.81, "in_the_pure_crystal": 2.6}, "2 THz": {"by_the_defects": 17, "by_their_mass_alone": 1.5, "by_their_bonds_alone": 4.3, "in_the_pure_crystal": 4.0}, "3 THz": {"by_the_defects": 91, "by_their_mass_alone": 16, "by_their_bonds_alone": 74, "in_the_pure_crystal": 22}, "4 THz": {"by_the_defects": 55, "by_their_mass_alone": 8.5, "by_their_bonds_alone": 41, "in_the_pure_crystal": 33}}}, "lowest_resonance": "none up to 4.8 THz, below which over 90% of the pure crystal's heat is carried", "the_guest's_neighbours": [{"to": "4 Ge", "distance_Å": 2.38, "stretching_constant_eV_per_Å2": 6.2}], "Si's_neighbours_in_the_pure_crystal": [{"to": "4 Ge", "distance_Å": 2.4, "stretching_constant_eV_per_Å2": 7.3}], "principal_stiffnesses_against_moving_that_atom_alone_eV_per_Å2": {"Zn": [9.0, 9.0, 9.0], "Si in the pure crystal": [13.1, 13.1, 13.1]}}, "HSE06": {"mean_conductivity_at_300_K_without_free_carriers_W_per_m_K": {"pure": 133, "1e17 per cm³": 133, "1e18 per cm³": 129, "1e19 per cm³": 107, "1e20 per cm³": 61.4, "1e21 per cm³": 27.1}, "defects_per_cm3_that_lower_it_by": {"a tenth": 3.7e+18, "half": 7.7e+19}, "with_1e20_defects_per_cm3": {"fall_at_300_K_percent": 54, "added_thermal_resistivity_at_300_K_m_K_per_kW": 8.8, "conductivity_at_300_K_with_part_of_the_scattering_W_per_m_K": {"the change of mass alone": 102, "the change of the bonds alone": 76.1}, "other_conductivities_W_per_m_K": {"at 200 K": {"pure": 203, "with_defects": 89.6}, "at 400 K": {"pure": 99.5, "with_defects": 48.6}, "at 600 K": {"pure": 64.4, "with_defects": 35.5}, "with boundaries that limit free paths to 20 nm, at 300 K": {"pure": 10.7, "with_defects": 8.05}, "with boundaries that limit free paths to 100 nm, at 300 K": {"pure": 30.5, "with_defects": 16.8}, "with boundaries that limit free paths to 1000 nm, at 300 K": {"pure": 75.5, "with_defects": 32.1}}, "below_which_half_of_the_heat_is_carried_by_relaxation_times_at_300_K": {"frequency_THz": {"pure": 2.2}, "free_path_nm": {"pure": 810}}, "mean_scattering_rates_of_phonons_at_300_K_per_ns": {"0.5 THz": {"by_the_defects": 0.012, "by_their_mass_alone": 0.0025, "by_their_bonds_alone": 0.0092, "in_the_pure_crystal": 0.68}, "1 THz": {"by_the_defects": 0.22, "by_their_mass_alone": 0.045, "by_their_bonds_alone": 0.15, "in_the_pure_crystal": 1.9}, "1.5 THz": {"by_the_defects": 1.7, "by_their_mass_alone": 0.29, "by_their_bonds_alone": 0.94, "in_the_pure_crystal": 2.6}, "2 THz": {"by_the_defects": 22, "by_their_mass_alone": 1.4, "by_their_bonds_alone": 5.1, "in_the_pure_crystal": 3.8}, "3 THz": {"by_the_defects": 98, "by_their_mass_alone": 16, "by_their_bonds_alone": 90, "in_the_pure_crystal": 22}, "4 THz": {"by_the_defects": 60, "by_their_mass_alone": 8.6, "by_their_bonds_alone": 47, "in_the_pure_crystal": 30}}}, "lowest_resonance": {"frequency_THz": 2.4}, "the_guest's_neighbours": [{"to": "4 Ge", "distance_Å": 2.38, "stretching_constant_eV_per_Å2": 6.5}], "Si's_neighbours_in_the_pure_crystal": [{"to": "4 Ge", "distance_Å": 2.4, "stretching_constant_eV_per_Å2": 7.7}], "principal_stiffnesses_against_moving_that_atom_alone_eV_per_Å2": {"Zn": [9.0, 9.0, 9.0], "Si in the pure crystal": [13.5, 13.5, 13.5]}}, "PBEsol": {"mean_conductivity_at_300_K_without_free_carriers_W_per_m_K": {"pure": 107, "1e17 per cm³": 107, "1e18 per cm³": 104, "1e19 per cm³": 87.5, "1e20 per cm³": 52.5, "1e21 per cm³": 24.0}, "defects_per_cm3_that_lower_it_by": {"a tenth": 4e+18, "half": 9.3e+19}, "with_1e20_defects_per_cm3": {"fall_at_300_K_percent": 51, "added_thermal_resistivity_at_300_K_m_K_per_kW": 9.7, "conductivity_at_300_K_with_part_of_the_scattering_W_per_m_K": {"the change of mass alone": 84.6, "the change of the bonds alone": 63.8}, "other_conductivities_W_per_m_K": {"at 200 K": {"pure": 168, "with_defects": 76.6}, "at 400 K": {"pure": 77.5, "with_defects": 41.1}, "at 600 K": {"pure": 48.1, "with_defects": 29.2}, "with boundaries that limit free paths to 20 nm, at 300 K": {"pure": 9.7, "with_defects": 7.35}, "with boundaries that limit free paths to 100 nm, at 300 K": {"pure": 26.1, "with_defects": 15.0}, "with boundaries that limit free paths to 1000 nm, at 300 K": {"pure": 61.0, "with_defects": 28.1}}, "below_which_half_of_the_heat_is_carried_by_relaxation_times_at_300_K": {"frequency_THz": {"pure": 1.9}, "free_path_nm": {"pure": 840}}, "mean_scattering_rates_of_phonons_at_300_K_per_ns": {"0.5 THz": {"by_the_defects": 0.017, "by_their_mass_alone": 0.0032, "by_their_bonds_alone": 0.013, "in_the_pure_crystal": 0.9}, "1 THz": {"by_the_defects": 0.34, "by_their_mass_alone": 0.06, "by_their_bonds_alone": 0.23, "in_the_pure_crystal": 2.1}, "1.5 THz": {"by_the_defects": 3.3, "by_their_mass_alone": 0.42, "by_their_bonds_alone": 1.6, "in_the_pure_crystal": 2.7}, "2 THz": {"by_the_defects": 110, "by_their_mass_alone": 3.1, "by_their_bonds_alone": 20, "in_the_pure_crystal": 7.5}, "3 THz": {"by_the_defects": 70, "by_their_mass_alone": 13, "by_their_bonds_alone": 67, "in_the_pure_crystal": 34}, "4 THz": {"by_the_defects": 58, "by_their_mass_alone": 8.1, "by_their_bonds_alone": 49, "in_the_pure_crystal": 35}}}, "lowest_resonance": {"frequency_THz": 2.1}, "the_guest's_neighbours": [{"to": "4 Ge", "distance_Å": 2.37, "stretching_constant_eV_per_Å2": 6.5}], "Si's_neighbours_in_the_pure_crystal": [{"to": "4 Ge", "distance_Å": 2.41, "stretching_constant_eV_per_Å2": 7.2}], "principal_stiffnesses_against_moving_that_atom_alone_eV_per_Å2": {"Zn": [8.8, 8.8, 8.8], "Si in the pure crystal": [12.3, 12.3, 12.3]}}}, "agreement": "At 300 K, 1e20 of these defects per cm³ lower the mean conductivity by 53% in r²SCAN, 54% in HSE06 and 51% in PBEsol. So the methods agree closely on the added resistivity, whose largest value is 1.11 times the smallest. Beside that of the Si that it replaces, the guest's mean stiffness is 32% lower in r²SCAN, 33% lower in HSE06 and 28% lower in PBEsol. In every method the change of the bonds alone scatters more than that of mass. The lowest resonance is at 2.4 THz in HSE06 and 2.1 THz in PBEsol, but r²SCAN has none in the range that was searched.", "structure": {"host": {"cell_in_Å": {"r²SCAN": {"a": 5.553}, "HSE06": {"a": 5.546}, "PBEsol": {"a": 5.56}}, "sites_in_r²SCAN": [["Ge", "4a", 0.0, 0.0, 0.0], ["Si", "4c", 0.25, 0.25, 0.25]], "starting_structure": "a calculated one from the Materials Project"}, "the_guest's_place_in_r²SCAN_as_fractions_of_the_cell": [0.25, 0.25, 0.25], "nearby_atoms_in_r²SCAN_in_Å_from_the_guest_with_x_along_a_and_y_in_the_plane_of_a_and_b": [["Zn", 0.0, 0.0, 0.0], ["Ge", -1.37, -1.37, -1.38], ["Ge", 1.37, 1.37, -1.37], ["Ge", 1.38, -1.37, 1.37], ["Ge", -1.37, 1.38, 1.37], ["Si", -2.77, -2.77, -0.04], ["Si", 0.04, -2.77, 2.77], ["Si", -2.77, 0.04, 2.77], ["Si", 2.77, 2.77, -0.04], ["Si", -2.77, -0.04, -2.78], ["Si", 0.04, 2.77, -2.77], ["Si", 2.78, -0.04, 2.77], ["Si", 2.78, -2.77, 0.04], ["Si", -0.04, -2.77, -2.78], ["Si", 2.77, 0.04, -2.77], ["Si", -2.77, 2.78, 0.04], ["Si", -0.04, 2.78, 2.77]]}, "notes": {"on all the methods": ["These values are for this defect alone, spread at random, with no clusters or precipitates. The higher concentrations may be far more than the crystal can dissolve.", "A charged defect comes with free carriers or with other defects that balance its charge, and their own scattering is left out, as is any heat that carriers conduct. For a shallow dopant, the free carriers can scatter more than the dopant does.", "Spin–orbit coupling is left out.", "In r²SCAN, the added resistivity at 1e20 per cm³ changes by 1.1% without the finest mesh of wavevectors, by relaxation times, and by 2.5% if the second neighbours' own force constants come from the strain alone.", "The real material's atoms are disordered, which scatters phonons strongly. This ordered model conducts much better, so a defect lowers its conductivity by a larger share.", "The pure crystal's own force constants and scattering rates were calculated once beforehand, in 105 core-hours, which the runs below leave out.", "VASP prints its BRMIX warning once in a charged cell's first, rough run, since that starts from neutral atoms' density. That one is harmless."]}, "run_times": ["r²SCAN relaxation in VASP, 3 runs (64 to 216 atoms): 448 to 1,722 s each on 32 vCPUs (AMD EPYC, Intel Xeon).", "r²SCAN relaxation in VASP (64 atoms): 434 s on 16 vCPUs (AMD EPYC).", "r²SCAN force constants in VASP (64 atoms): 587 s on 16 vCPUs (AMD EPYC).", "the change in the force constants, and the supercell's stability, 4 runs: 1 to 3 s each on 4 vCPUs (AMD EPYC, Intel Xeon).", "r²SCAN force constants in VASP, 2 runs (216 atoms): 996 to 1,165 s each on 32 vCPUs (AMD EPYC).", "the T-matrix, and the Boltzmann equation in phono3py, 3 runs: 283 to 332 s each on 16 vCPUs (Intel Xeon).", "the scattering's phase shifts, for any resonances, 3 runs: 81 to 97 s each on 16 vCPUs (Intel Xeon).", "HSE06 relaxation in VASP (64 atoms): 472 s on 16 vCPUs (AMD EPYC).", "HSE06 force constants in VASP (64 atoms): 1,276 s on 16 vCPUs (AMD EPYC).", "PBEsol relaxation in VASP (64 atoms): 71 s on 16 vCPUs (Intel Xeon).", "PBEsol force constants in VASP (64 atoms): 237 s on 16 vCPUs (AMD EPYC)."]}